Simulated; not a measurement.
{"formula": "Cs2CuI2Cl4", "space_group": "I4/mmm", "property": "effective masses", "method": {"name": "r²SCAN+rVV10 without spin–orbit coupling or phonons, as the bare bands' conductivity masses, averaged over each edge's carriers at 300 K", "program": "The DFT code and BoltzTraP2 26.3.1", "known_error": "We have no test on magnets, whose masses depend strongly on the functional."}, "notes": ["A carrier's mass is the harmonic mean over directions.", "The distance to the next band is the least at one k-point, among the states within 0.1 eV of the edge.", "A density-of-states mass is that of one band with both spins which would hold as many carriers.", "Spin–orbit coupling on its heavy atoms can change the masses markedly.", "The moments are held in their order, which a real crystal may have lost at 300 K. Another order, even of nearly the same energy, can halve or double a heavy mass.", "Values are capped at 50 mₑ. A heavier mass is only rough, and the interpolation's noise can make it far too light.", "Coordinates of k are in the reciprocal axes of the conventional cell.", "The remaining notes are on the crystal's structure and ground state.", "Without a U, the gap in r²SCAN+rVV10 of a compound with moments on an open d shell can be several times too narrow.", "r²SCAN+rVV10 can choose the wrong magnetic order, or give one to a crystal that really has none."], "caution": "Some of these results are doubtful; see the notes after them.", "values": {"electron_mass_mₑ": 1.0, "electron_masses_by_direction_mₑ": {"in the ab plane": 1.9, "along c": 0.53}, "electron_density_of_states_mass_mₑ": 1.2, "effective_density_of_conduction_states_at_300_K_per_cm3": 3.5e+19, "conduction_bottom_at": "zone-boundary point k = (0, 0, 1)", "distance_to_the_next_conduction_band_of_its_spin_eV": 0.02, "distance_to_the_conduction_bottom_of_the_other_spin_eV": 0.03, "hole_mass_mₑ": 1.4, "hole_masses_by_direction_mₑ": {"in the ab plane": 0.94, "along c": "over 50"}, "hole_density_of_states_mass_mₑ": 3.6, "effective_density_of_valence_states_at_300_K_per_cm3": 1.7e+20, "valence_top_at": "zone-boundary point k = (0.5, 0, 0.5)", "distance_to_the_next_valence_band_of_its_spin_eV": 0.25, "distance_to_the_valence_top_of_the_other_spin_eV": 0.25}, "structure": {"cell": {"a": 8.06, "c": 8.883}, "sites": [["Cs", "4d", 0, 0.5, 0.25], ["Cu", "2a", 0, 0, 0], ["I", "4e", 0, 0, 0.3463], ["Cl", "8h", 0.1986, 0.1986, 0]], "relaxed_in": "r²SCAN+rVV10", "starting_structure": "a calculated one from the Alexandria database"}, "ground_state": {"method": "r²SCAN+rVV10", "program": "dft", "energy_above_hull_meV_per_atom": 37, "magnetic_order": "ferromagnetic", "kind_of_order_is_decided_in_this_method": false}, "notes_on_the_results": {"notes": ["Holes, whose edge lies at the zone-boundary point k = (0.5, 0, 0.5): 0.94 mₑ in the ab plane and 88 along c, with a harmonic mean of 1.40. Their density-of-states mass, that of one band with both spins which would hold as many carriers as all their valleys do, is 3.57 mₑ. At the edge's own wavevector, the next band of its spin lies 0.65 eV lower. Among the states within 0.1 eV of the edge, that vertical distance falls to about 0.25 eV. The other spin's edge lies about 0.25 eV lower.", "The gap of these bands, 0.83 eV, is well under HSE06's, 1.78, but HSE06 can overstate the gaps of such compounds, so either may be the nearer.", "The remaining notes are on the crystal's structure and ground state.", "The magnetic order is undecided, since the lowest states are too close to rank with confidence. The spins lie 7.2 Å or more apart and hardly couple, so they would be paramagnetic at all but the lowest temperatures."]}, "run_times": {"this_property": ["r²SCAN+rVV10 single point with band energies, 6 runs (9 atoms, 192 k-points, spin-polarised): from 10 s (bands at 208 k-points) to 55 s (bands at 320 k-points) on 16 vCPUs, summing to 2.8 min.", "BoltzTraP2, band interpolation and Boltzmann transport (9 atoms, 8 bands, 605 irreducible k-points): 13 s on 4 vCPUs (AMD EPYC).", "Together these used 45 vCPU-minutes."]}}